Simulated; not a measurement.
{"formula": "La2MgSiO6", "space_group": "R-3", "property": "band gap under pressure", "method": {"name": "r²SCAN, from cells of slightly less and more volume with the shape and atoms relaxed, at 0 K", "program": "dft", "known_error": "In our tests of r²SCAN on nine mostly stiff crystals without moments, the gap's dE/d ln V was on average 1.0 eV from the measured one and its dE/dP 7 meV per GPa, though a soft crystal's error per GPa can be many times that."}, "notes": ["The remaining notes are on the crystal's structure and ground state.", "The gap in r²SCAN is typically 20 to 30% too narrow, by our tests."], "caution": "Some of these results are doubtful; see the notes after them.", "values": {"gap_slope_with_pressure_meV_per_GPa": -7.6, "gap_slope_with_log_volume_eV": 1.37, "least_direct_gap_slope_with_log_volume_eV": 1.97, "hydrostatic_bulk_modulus_GPa": 181}, "structure": {"cell": {"a": 5.399, "c": 13.144}, "sites": [["La", "6c", 0, 0, 0.2502], ["Mg", "3a", 0, 0, 0], ["Si", "3b", 0, 0, 0.5], ["O", "18f", 0.0219, 0.4745, 0.2452]], "relaxed_in": "r²SCAN", "starting_structure": "a calculated one from the Alexandria database"}, "ground_state": {"method": "r²SCAN", "program": "dft", "energy_above_hull_meV_per_atom": 38, "band_gap_eV": 4.44, "magnetic_order": "none"}, "notes_on_the_results": {"notes": ["With 2% less and more volume (steps of 0.02 in ln V), and the shape and atoms relaxed, the pressure changes by +3.79 and −3.45 GPa, which is a bulk modulus of 181 GPa. Each 1% of volume changes a by 0.35% and c by 0.31%.", "The r²SCAN gap changes by −29 meV when squeezed and by +26 meV when stretched, so dE/d ln V is 1.37 eV and dE/dP is −7.6 meV per GPa.", "The least direct gap changes by −42 meV when squeezed and by +37 meV when stretched, so its dE/d ln V is 1.97 eV and its dE/dP is −10.9 meV per GPa.", "Its elastic constants didn't settle whether the structure is mechanically stable, and these results are for it with its symmetry kept."]}, "run_times": {"this_property": ["r²SCAN relaxation in a fixed cell, 5 runs (10 atoms, 7×7×7 k-mesh): from 6 s (2 steps) to 11 s (5 steps) on 16 vCPUs (AMD EPYC), summing to 40 s.", "r²SCAN single point with band energies, 3 runs (10 atoms, 98 k-points): from 8 s (bands at 41 k-points) to 9 s (bands at 47 k-points) on 4 vCPUs (AMD EPYC), summing to 26 s.", "Together these used 12 vCPU-minutes."]}}